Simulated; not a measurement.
{"formula": "Au6ZnGa", "space_group": "P-1", "property": "Mössbauer parameters", "of": {"nucleus": "197Au"}, "method": {"name": "r²SCAN", "program": "dft", "known_error": "Those of linear gold(I) were 11 to 38% too small, and those of square-planar gold(III) up to 1.9 mm/s off, most of all where the measured one is near zero."}, "notes": ["Spin–orbit coupling is left out, which can move the gradients at and beside Au. In our tests it moved some heavy elements' by next to nothing, and Bi's in Bi₂Se₃ by over half."], "values": {"sites": {"Au1": {"isomer_shift_mm_per_s": null, "quadrupole_splitting_mm_per_s": -1.62, "Vzz_1e21_V_per_m2": -14.7, "asymmetry": 0.5, "Vzz_axis": "towards a neighbouring Au"}, "Au2": {"isomer_shift_mm_per_s": null, "quadrupole_splitting_mm_per_s": -1.35, "Vzz_1e21_V_per_m2": -12.4, "asymmetry": 0.37, "Vzz_axis": "towards a neighbouring Au"}, "Au3": {"isomer_shift_mm_per_s": null, "quadrupole_splitting_mm_per_s": -1.15, "Vzz_1e21_V_per_m2": -10.5, "asymmetry": 0.4, "Vzz_axis": "at 69° to its shortest bond (to Ga)"}}}, "structure": {"cell": {"a": 5.452, "b": 5.407, "c": 5.409, "alpha": 72.94, "beta": 71.85, "gamma": 75.77}, "sites": [["Au", "2i", 0.026, 0.748, 0.4844], ["Au", "2i", 0.2487, 0.5218, 0.9854], ["Au", "2i", 0.4979, 0.0038, 0.7498], ["Zn", "1a", 0, 0, 0], ["Ga", "1h", 0.5, 0.5, 0.5]], "relaxed_in": "r²SCAN", "starting_structure": "a calculated one from the Alexandria database"}, "ground_state": {"method": "r²SCAN", "program": "dft", "energy_above_hull_meV_per_atom": 72, "magnetic_order": "none"}, "notes_on_the_results": {"notes": ["The parameters are for atoms at rest. Velocities are for the γ ray of 77.3 keV. The splitting has the sign of eQVzz, for the ground level's tabulated quadrupole moment Q of +547 mb (Stone, IAEA, INDC(NDS)-0833, 2021). A site's number counts its element's sites in the structure's order.", "At Au1 the isomer shift comes out as +1.55 mm/s.", "At Au2 the isomer shift comes out as +1.45 mm/s.", "At Au3 the isomer shift comes out as +1.52 mm/s.", "By Löwdin's projections in the DFT code, Au1's d orbitals hold 9.73 electrons, and dxy + dx²−y² − (dxz + dyz)/2 − dz² is +0.02, with z along the axis of Vzz; Au2's d orbitals hold 9.72 electrons, and dxy + dx²−y² − (dxz + dyz)/2 − dz² is +0.01, with z along the axis of Vzz; Au3's d orbitals hold 9.72 electrons, and dxy + dx²−y² − (dxz + dyz)/2 − dz² is +0.02, with z along the axis of Vzz. These counts move charge from anions to cations, so they compare only between sites with like neighbours, and to about 0.03 electron. A positive imbalance makes Vzz more positive, but uneven p orbitals, which aren't counted, often outweigh it.", "The isomer shift is against a source in Pt, from the density at the nucleus by a straight line that is fitted to the measured shifts of 12 sites. It misses those by nearly a fifth of their range, so the shift isn't given as a value."]}, "run_times": {"this_property": ["r²SCAN single point with electric field gradients (8 atoms, 2,912 k-points): 60 s on 16 vCPUs (Intel Xeon).", "r²SCAN single point with electric field gradients on a coarser k-mesh as a check (8 atoms, 1,400 k-points): 1.9 min on 16 vCPUs (Intel Xeon).", "r²SCAN single point (8 atoms, 704 k-points): 46 s on 16 vCPUs (Intel Xeon).", "Together these used 58 vCPU-minutes."]}}